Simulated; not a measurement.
{"formula": "Sc2SbN", "space_group": "P4/nmm", "property": "Mössbauer parameters", "of": {"nucleus": "121Sb"}, "method": {"name": "r²SCAN", "program": "dft", "known_error": "In our tests its isomer shifts missed 16 measured ones by 0.5 mm/s on average, and its quadrupole couplings missed 83 measured ones of various elements, three of them Sb's, by 10% in the median."}, "notes": ["The parameters are for atoms at rest. Velocities are for the γ ray of 37.13 keV. The coupling is eQVzz, for the ground level's tabulated quadrupole moment Q of −543 mb (Stone, IAEA, INDC(NDS)-0833, 2021).", "The isomer shift is against InSb, from the density at the nucleus by a straight line that is fitted to the measured shifts of 16 sites. In our tests that line put InSb itself at +0.47 mm/s, and not at zero. How well it ranks similar crystals hasn't been tested.", "Spin–orbit coupling is left out, which can move the gradients at and beside Sb. In our tests it moved some heavy elements' by next to nothing, and Bi's in Bi₂Se₃ by over half."], "caution": "Some of these results are doubtful; see the notes after them.", "values": {"sites": {"Sb": {"isomer_shift_mm_per_s": 1.12, "quadrupole_coupling_mm_per_s": -0.83, "Vzz_1e21_V_per_m2": 1.9, "asymmetry": 0, "Vzz_axis": "along c (along its bonds to N and Sc)"}}}, "structure": {"origin_choice": 2, "cell": {"a": 4.206, "c": 8.46}, "sites": [["Sc", "2a", 0.75, 0.25, 0], ["Sc", "2c", 0.25, 0.25, 0.3156], ["Sb", "2c", 0.25, 0.25, 0.6787], ["N", "2c", 0.25, 0.25, 0.0718]], "relaxed_in": "r²SCAN", "starting_structure": "a calculated one from the Alexandria database"}, "ground_state": {"method": "r²SCAN", "program": "dft", "energy_above_hull_meV_per_atom": 86, "magnetic_order": "none"}, "notes_on_the_results": {"notes": ["At Sb, a coarser mesh of k-points changes the quadrupole coupling by 0.08 mm/s.", "By Löwdin's projections, Sb's valence shell holds 1.62 s and 4.07 p electrons, of which the p orbital along the axis of Vzz holds 1.35 electrons, and the two across it 1.36 each on average. These counts move charge from anions to cations, so they compare only between sites with like neighbours, and to about 0.03 electron. In our tests an imbalance of under 0.2 electron followed the gradient poorly. In a few test crystals an s electron was worth about −19 mm/s of shift, and a p electron +1.", "The remaining notes are on the crystal's structure and ground state.", "The ground state's bands, in r²SCAN, touch or overlap only slightly, and that functional can close a real gap."]}, "run_times": {"this_property": ["r²SCAN single point with electric field gradients (8 atoms, 2,700 k-points): 8 s on 16 vCPUs (AMD EPYC).", "r²SCAN single point with electric field gradients (8 atoms, 1,210 k-points): 22 s on 4 vCPUs (AMD EPYC).", "r²SCAN single point (8 atoms, 576 k-points): 16 s on 4 vCPUs (AMD EPYC).", "Together these used 4.7 vCPU-minutes."]}}